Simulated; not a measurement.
{"formula": "TiV4W3", "space_group": "P4/mmm", "property": "magnetic ground state among collinear orders", "method": {"name": "r²SCAN", "program": "dft", "known_error": "On metals of V to Ni other than oxides and halides in our tests, it told rightly whether a magnet has a net moment or is an antiferromagnet in 82 of 96, made strong magnets' net moments 14% too large on average, and gave moments to 13 of 22 that have no magnetic order. Its competing phases and elements may have used any of our builds. Put on one zero, their energies agreed within 0.13 meV per atom in nine of ten, but about one magnetic run in fifty ended in another state."}, "notes": ["The moments are spins alone, and a site's is that within a sphere whose radius is about 0.4 of its atom's shortest bond.", "A label such as W1 counts that element's sites, in the structure's order.", "The values with spin–orbit coupling rest on a further run, with no atom moved and the spins started along c. All the others leave it out.", "Moments that are too large can reverse the polarisation's sign, as they do in iron.", "In our tests r²SCAN made most magnetic metals' net moments too large, a few by over half. A weak moment can be several times too large, and even a large one may not be real."], "caution": "Some of these results are doubtful; see the notes after them.", "structure": {"cell": {"a": 4.355, "c": 6.16}, "sites": [["Ti", "1a", 0, 0, 0], ["V", "4i", 0, 0.5, 0.255], ["W", "1b", 0, 0, 0.5], ["W", "1c", 0.5, 0.5, 0], ["W", "1d", 0.5, 0.5, 0.5]], "relaxed_in": "r²SCAN", "starting_structure": "a calculated one from the Alexandria database"}, "values": {"magnetic_order": "ferromagnetic", "kind_of_order_is_decided_in_this_method": false, "net_moment_μB_per_formula_unit": 2.32, "magnetisation_T": 0.23, "site_moments_μB": {"Ti": 0.54, "V": 0.44, "W1": -0.11, "W2": -0.19, "W3": -0.07}, "spin_polarisation_at_fermi_level_percent": -18, "with_spin_orbit": {"sizes_of_spin_moments_μB": {"Ti": 0.54, "V": 0.43, "W": {"from": 0.07, "to": 0.18}}, "net_spin_moment_μB_per_formula_unit": 2.26}, "without_it_on_the_same_k_points": {"sizes_of_spin_moments_μB": {"Ti": 0.54, "V": 0.43, "W": {"from": 0.07, "to": 0.18}}, "net_spin_moment_μB_per_formula_unit": 2.28}, "list_of_orders": [{"order": "parallel spins", "energy_meV_per_magnetic_atom": 0}, {"order": "spins opposed in all of the V–W2 pairs at 2.68 Å, all of the V–V pairs at 3.02 Å and none at 3.08 Å", "energy_meV_per_magnetic_atom": 2.1}, {"order": "spins opposed in none of the V–V pairs at 3.02 Å and half at 3.08 Å (no moment on Ti, 0.3 μB on V and no moment on W)", "energy_meV_per_magnetic_atom": 7.3}]}, "ground_state": {"method": "r²SCAN", "program": "dft", "energy_above_hull_meV_per_atom": 29}, "notes_on_the_results": {"notes": ["By their coarse meshes of k-points, the list's energies can be several meV off.", "The polarisation is averaged over about 0.1 eV, and is negative since it favours the minority spin.", "The magnetic order is undecided, since the lowest states are too close to rank with confidence. One of them has opposed spins and no net moment, and the values are for another. DFT often gives a metal weak moments that the real one lacks, so this one's may not be real.", "This is the lowest state found from 16 collinear starts. The list's distances and energies, per Ti or V atom, are from rougher runs with fewer k-points, on the structure relaxed from parallel spins. With the two compared states relaxed and with the full k-points, the best other state lies 1.3 meV per Ti or V atom higher. The list leaves out the state without moments, which lies at +8.4."]}}